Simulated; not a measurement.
{"material": "amorphous Al₅₄Si₄₆ oxide", "family": "silicate glasses and oxynitrides", "design": {"base": "Al", "second": "Si", "second_percent": 46, "third": null, "third_percent": 0, "fourth": null, "fourth_percent": 0, "nitrogen": 0}, "nominal_atomic_percent": {"Al": 19.78, "O": 63.37, "Si": 16.85}, "method": "One cell of this glass, which learned potentials quenched from the melt and DFT then relaxed. One cell's values scatter about the glass's. Springs kept the hot anions from pairing. So fast a quench leaves more disorder than a real glass has, and the composition may really crystallise or unmix. VASP then calculated the cells in r²SCAN+rVV10 at one k-point, without spin. A learned potential proposes how the ions follow a strain or a field, and directions in which it slides are pinned. That can leave one cell's modulus a fifth too high. The moduli are Voigt's averages, an upper bound. Neighbours are counted within 1.32 times the cation's usual distance to its three nearest anions, and their means are over the cations. The mean bond length averages each kind of bond's median. The formation energy is from the elements' crystals and molecules, with no correction. The electrons' responses are plain r²SCAN's. The spectrum is of independent electrons on a finer mesh, with the empty bands raised by HSE06's shift. Tauc's line is fitted where α is 30,000 to 200,000 per cm, and no gap is given where it ends well below the cells' lowest transitions. The index is at 633 nm, from ε∞ in a finite field, with that spectrum's dispersion.", "check_against_measurements": {"summary": "Against measurements on dense films and bulk glasses of oxides and oxynitrides, this method's mean error, and its root-mean-square error in a change, were: density 1% low and 5% (45 cases); Young's modulus 18% low and 21% (29 cases); index 1% high and 3% (34 cases); dielectric constant κ 3% low and 37% (76 cases); Tauc gap 13% low and 23% (31 cases, and 1 with no value). Over amorphous materials of all sorts, they were 1% high and 2% for 50 bond lengths, and 1% high and 13% for 53 coordination numbers. No formation energy or thermal conductivity was compared.", "properties": {"density": {"bar": "met", "least_change_taken_as_resolved": "12%"}, "Young's modulus": {"bar": "missed, with an error in a change of 21% (23% among films), against a bar of 11% and 64% for predicting no change", "least_change_taken_as_resolved": "26%"}, "refractive index": {"bar": "missed, with an error in a change of 4.1% among films, against a bar of 3.5% and 19% for predicting no change", "least_change_taken_as_resolved": "7%"}, "dielectric constant κ": {"bar": "missed, with an error in a change of 37% (45% among films), against a bar of 15% and 90% for predicting no change", "least_change_taken_as_resolved": "45%"}, "Tauc gap": {"bar": "missed, with an error in a change of 23%, against a bar of 9% and 39% for predicting no change", "least_change_taken_as_resolved": "26%"}, "mean bond length": {"bar": "missed, with an error in a change of 2.7% among films, against a bar of 2% and 22% for predicting no change", "least_change_taken_as_resolved": "4%"}, "mean coordination number": {"bar": "missed, with an error in a change of 13% (15% among films), against a bar of 10% and 69% for predicting no change", "least_change_taken_as_resolved": "17%"}}}, "atoms_in_the_cell": {"Al": 20, "O": 64, "Si": 17}, "density_g_per_cm3": 2.702, "youngs_modulus_gpa": 101.048, "mean_coordination": 4.189, "mean_bond_length_angstrom": 1.721, "formation_energy_ev_per_atom": -3.061, "static_dielectric_constant": 6.13, "refractive_index": 1.577, "tauc_gap_ev": 6.22, "bulk_modulus_gpa": 65.33, "shear_modulus_gpa": 40.673, "electronic_dielectric_constant": 2.456, "hse06_gap_between_levels_at_gamma_ev": 6.217, "failures": [], "structure_from_the_learned_potential": {"cubic_cell_side_angstrom": 10.831, "positions_angstrom": {"Al": [[1.173, 3.656, 1.85], [1.131, 10.635, 4.342], [0.354, 9.46, 7.121], [3.979, 4.961, 0.125], [0.5, 0.487, 1.218], [5.779, 4.114, 9.183], [4.835, 7.507, 6.929], [8.351, 8.189, 1.148], [4.259, 2.126, 9.921], [6.004, 9.606, 8.017], [3.391, 1.225, 1.968], [10.606, 5.84, 0.343], [4.659, 2.332, 6.817], [0.799, 2.949, 4.532], [6.986, 6.744, 9.336], [9.153, 0.009, 2.677], [8.141, 1.216, 10.817], [9.773, 8.26, 5.13], [5.076, 6.674, 3.879], [8.459, 0.71, 7.358]], "O": [[10.545, 7.289, 3.938], [8.295, 6.408, 6.369], [2.003, 3.813, 3.554], [3.432, 10.485, 2.695], [4.617, 9.283, 6.826], [3.916, 3.915, 6.702], [8.072, 8.552, 4.881], [4.974, 3.505, 10.775], [10.481, 3.027, 3.028], [6.848, 5.162, 10.289], [8.588, 7.224, 8.888], [4.441, 5.107, 3.59], [7.761, 2.803, 10.199], [4.1, 5.053, 9.122], [7.988, 2.7, 3.932], [5.328, 2.502, 8.504], [1.153, 9.809, 0.566], [4.169, 2.523, 2.803], [2.918, 4.431, 1.441], [9.128, 5.126, 3.704], [2.977, 10.097, 5.006], [4.235, 0.856, 0.39], [0.057, 9.508, 9.085], [0.363, 5.384, 1.997], [6.949, 7.683, 0.148], [8.281, 2.199, 6.55], [0.083, 10.641, 2.882], [5.039, 9.154, 0.97], [5.957, 7.817, 8.297], [5.84, 1.989, 5.591], [9.451, 0.948, 1.19], [2.614, 2.468, 9.537], [0.293, 3.89, 5.868], [10.211, 7.929, 6.894], [7.338, 10.285, 7.244], [0.725, 3.758, 0.092], [3.457, 6.556, 7.064], [0.146, 9.574, 5.329], [1.297, 1.384, 4.88], [9.518, 9.094, 0.291], [9.369, 5.003, 10.367], [8.25, 3.871, 1.624], [8.016, 9.37, 2.427], [0.173, 2.965, 8.402], [0.417, 1.155, 10.073], [6.491, 5.311, 7.905], [6.118, 7.22, 2.561], [5.73, 9.848, 4.046], [1.705, 1.759, 1.61], [0.57, 7.237, 10.523], [10.159, 5.394, 7.806], [6.96, 4.297, 5.511], [3.926, 7.986, 3.919], [10.28, 0.254, 7.402], [3.684, 0.916, 7.033], [2.036, 9.664, 7.392], [8.803, 0.6, 9.263], [4.533, 6.554, 0.51], [1.767, 4.85, 7.961], [8.195, 0.213, 4.124], [9.299, 6.787, 1.603], [5.79, 6.659, 5.618], [6.811, 0.3, 0.573], [5.313, 10.366, 9.387]], "Si": [[3.319, 5.068, 7.642], [8.098, 4.22, 0.044], [3.536, 3.983, 2.958], [10.369, 0.24, 9.041], [10.064, 6.186, 2.927], [1.06, 2.706, 9.737], [8.935, 3.642, 3.071], [3.285, 10.278, 6.637], [4.111, 9.574, 3.832], [6.898, 5.618, 6.344], [7.259, 2.693, 5.399], [5.559, 7.61, 1.097], [7.352, 9.667, 3.988], [5.4, 10.504, 0.144], [9.328, 6.722, 7.585], [0.192, 8.79, 10.632], [0.376, 4.251, 7.404]]}}, "structure_relaxed_by_dft": {"cubic_cell_side_angstrom": 10.785, "positions_angstrom": {"Al": [[1.177, 3.646, 1.85], [1.154, 10.598, 4.296], [0.346, 9.416, 7.081], [4.03, 4.934, 0.127], [0.472, 0.489, 1.19], [5.888, 4.011, 9.193], [4.795, 7.455, 6.913], [8.293, 8.2, 1.163], [4.24, 2.104, 9.868], [5.982, 9.545, 7.979], [3.339, 1.214, 1.95], [0.015, 5.602, 0.164], [4.646, 2.295, 6.793], [0.81, 2.952, 4.516], [6.953, 6.746, 9.328], [9.091, 0.087, 2.692], [8.063, 1.289, 10.754], [9.768, 8.222, 5.06], [5.072, 6.645, 3.881], [8.419, 0.707, 7.302]], "O": [[10.571, 7.236, 3.901], [8.278, 6.33, 6.332], [2.006, 3.818, 3.536], [3.322, 10.443, 2.712], [4.599, 9.225, 6.798], [3.893, 3.867, 6.669], [8.054, 8.476, 4.812], [4.988, 3.449, 10.752], [10.464, 3.002, 3.003], [6.794, 5.209, 10.321], [8.541, 7.223, 8.843], [4.46, 5.076, 3.566], [7.656, 2.887, 10.09], [4.137, 4.991, 9.096], [7.963, 2.667, 3.899], [5.328, 2.453, 8.468], [1.159, 9.767, 0.557], [4.145, 2.484, 2.796], [2.926, 4.4, 1.418], [9.128, 5.084, 3.708], [2.955, 10.047, 5.009], [4.167, 0.842, 0.382], [0.042, 9.45, 9.043], [0.328, 5.352, 1.924], [6.889, 7.73, 0.138], [8.238, 2.218, 6.534], [0.067, 10.635, 2.857], [4.989, 9.152, 1.027], [5.917, 7.76, 8.269], [5.806, 1.936, 5.55], [9.374, 0.997, 1.177], [2.602, 2.423, 9.463], [0.307, 3.915, 5.835], [10.158, 7.905, 6.836], [7.306, 10.227, 7.187], [0.776, 3.825, 0.022], [3.421, 6.5, 7.053], [0.165, 9.547, 5.288], [1.316, 1.39, 4.857], [9.492, 9.055, 0.293], [9.332, 5.021, 10.329], [8.22, 3.809, 1.61], [7.939, 9.43, 2.397], [0.126, 2.94, 8.347], [0.386, 1.163, 10.041], [6.516, 5.229, 7.903], [6.097, 7.206, 2.563], [5.689, 9.829, 4.031], [1.672, 1.789, 1.56], [0.6, 7.164, 10.457], [10.166, 5.414, 7.816], [6.884, 4.262, 5.451], [3.907, 7.945, 3.913], [10.223, 0.248, 7.37], [3.657, 0.898, 7.037], [2.026, 9.588, 7.392], [8.731, 0.636, 9.219], [4.489, 6.551, 0.521], [1.779, 4.765, 8.0], [8.179, 0.213, 4.189], [9.084, 6.785, 1.703], [5.76, 6.615, 5.623], [6.737, 0.384, 0.569], [5.289, 10.288, 9.355]], "Si": [[3.328, 5.01, 7.644], [8.058, 4.271, 0.069], [3.543, 3.959, 2.942], [10.29, 0.222, 9.013], [9.996, 6.177, 2.871], [1.058, 2.684, 9.649], [8.918, 3.621, 3.06], [3.265, 10.214, 6.634], [4.071, 9.536, 3.825], [6.871, 5.558, 6.331], [7.217, 2.663, 5.358], [5.521, 7.606, 1.107], [7.316, 9.633, 3.98], [5.354, 10.471, 0.155], [9.286, 6.708, 7.548], [0.207, 8.718, 10.587], [0.379, 4.244, 7.376]]}}, "run_times": ["melt and quench on the learned potential PET-MAD-S 1.6 (with VASP's single points, to correct its pressure), 6 runs (101 atoms): 6,151 to 7,546 s each on 4 vCPUs (AMD EPYC).", "r²SCAN+rVV10 relaxation in VASP, 6 runs (101 atoms): 190 to 392 s each on 16 vCPUs (AMD EPYC, Intel Xeon).", "r²SCAN response to a field in VASP, 4 runs (101 atoms): 513 to 1,297 s each on 16 vCPUs (AMD EPYC, Intel Xeon).", "r²SCAN+rVV10 force constants in VASP, 4 runs (101 atoms): 355 to 658 s each on 16 vCPUs (AMD EPYC).", "r²SCAN+rVV10 elastic constants in VASP, 5 runs (101 atoms): 469 to 1,072 s each on 16 vCPUs (AMD EPYC, Intel Xeon).", "HSE06 levels in VASP, 4 runs (101 atoms): 97 to 176 s each on 16 vCPUs (AMD EPYC, Intel Xeon).", "r²SCAN optical spectrum in VASP, 4 runs (101 atoms): 340 to 566 s each on 16 vCPUs (AMD EPYC).", "r²SCAN+rVV10 elastic constants in VASP, with no result: 901 s on 16 vCPUs (AMD EPYC)."]}